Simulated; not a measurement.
{"material": "amorphous Si₅Se₉₅", "family": "infrared chalcogenide glasses", "design": {"base": "Se", "second": "Si", "second_percent": 5, "third": null, "third_percent": 0, "fourth": null, "fourth_percent": 0}, "nominal_atomic_percent": {"Se": 95.0, "Si": 5.0}, "method": "One cell of this glass, which learned potentials quenched from the melt and DFT then relaxed. One cell's values scatter about the glass's. The melts were cooled under a load, which was chosen to bring six trial glasses near their measured densities. So fast a quench leaves more disorder than a real glass has, and the composition may really crystallise or unmix. VASP then calculated the cells in r²SCAN+rVV10 at one k-point, without spin. A cell counts as relaxed if no force is over 0.15 eV/Å. A learned potential proposes how the ions follow a strain or a field, and directions in which it slides are pinned. That can leave one cell's modulus a fifth too high. The moduli are Voigt's averages, an upper bound. Neighbours are counted within 0.4 Å of the sum of their covalent radii but not across four-membered rings, and their means are over the atoms. The mean bond length averages each kind of bond's median. The formation energy is from the elements' crystals and molecules, whose runs had their own cutoff and k-meshes, with no correction. The electrons' responses are plain r²SCAN's. The spectrum is of independent electrons on a finer mesh, with the empty bands raised by HSE06's shift. Tauc's line is fitted where α is 100,000 to 400,000 per cm. The index is at 1550 nm, from that spectrum alone. The index leaves out the defects' absorption, below the Tauc gap or under 0.25 eV in r²SCAN. A nearly gapless cell's index can be a fifth from the others'.", "check_against_measurements": {"summary": "Against measurements on chalcogenide films and glasses, this method's mean error, and its root-mean-square error in a change, were: density 3% low and 4% (32 cases, and 1 with no value); Young's modulus 14% low and 20% (32 cases); index 7% high and 11% (18 cases); dielectric constant κ 4% high and 24% (8 cases, and 2 with no value); Tauc gap 22% low and 29% (27 cases). Over amorphous materials of all sorts, they were 1% high and 2% for 50 bond lengths, and 1% high and 13% for 53 coordination numbers. Between like materials the Tauc gap did no better than predicting no change. There were too few cases to judge dielectric constant κ. No formation energy or thermal conductivity was compared.", "properties": {"density": {"bar": "met", "least_change_taken_as_resolved": "10%"}, "Young's modulus": {"bar": "missed, with an error in a change of 20%, against a bar of 13% and 44% for predicting no change", "least_change_taken_as_resolved": "22%"}, "refractive index": {"bar": "missed, with an error in a change of 11%, against a bar of 3.5% and 22% for predicting no change", "least_change_taken_as_resolved": "13%"}, "mean bond length": {"bar": "missed, with an error in a change of 2.7% among films, against a bar of 2% and 22% for predicting no change", "least_change_taken_as_resolved": "4%"}, "mean coordination number": {"bar": "missed, with an error in a change of 13% (15% among films), against a bar of 10% and 69% for predicting no change", "least_change_taken_as_resolved": "17%"}}, "failed": {"Tauc gap, between like materials": "an error in a change of 29%, against a bar of 9% and 24% for predicting no change"}}, "atoms_in_the_cell": {"Se": 95, "Si": 5}, "density_g_per_cm3": 4.07, "youngs_modulus_gpa": 12.074, "mean_coordination": 2.1, "mean_bond_length_angstrom": 2.347, "formation_energy_ev_per_atom": 0.024, "bulk_modulus_gpa": 9.346, "shear_modulus_gpa": 4.699, "failures": [], "structure_from_the_learned_potential": {"cubic_cell_side_angstrom": 14.56, "positions_angstrom": {"Se": [[0.166, 1.242, 6.139], [10.985, 11.841, 2.097], [9.494, 7.468, 10.708], [2.962, 5.09, 6.877], [8.294, 11.441, 4.3], [2.022, 7.849, 2.579], [7.476, 11.144, 8.442], [2.444, 0.687, 1.682], [8.324, 6.117, 1.14], [12.863, 8.447, 11.728], [3.541, 12.436, 7.734], [13.89, 10.357, 2.283], [1.226, 12.365, 8.204], [13.907, 2.278, 2.723], [10.813, 2.661, 1.174], [8.554, 5.299, 6.655], [13.18, 4.907, 9.582], [7.526, 7.03, 3.219], [6.497, 5.066, 11.656], [6.211, 2.155, 0.34], [0.21, 12.045, 6.092], [11.377, 13.586, 3.652], [7.828, 12.796, 13.468], [11.749, 7.308, 6.454], [10.398, 3.798, 6.77], [4.803, 4.562, 8.185], [2.492, 4.648, 11.607], [1.952, 9.595, 10.321], [6.497, 8.921, 5.497], [6.142, 7.629, 7.515], [13.238, 8.115, 2.432], [10.89, 8.141, 2.877], [12.608, 9.48, 9.629], [4.472, 2.044, 10.863], [7.357, 5.122, 4.652], [5.374, 8.978, 0.837], [11.002, 11.535, 6.812], [8.048, 0.146, 10.119], [5.324, 3.374, 2.183], [13.485, 1.231, 8.143], [12.901, 13.783, 13.364], [3.713, 11.148, 4.67], [13.704, 9.994, 6.067], [1.101, 6.417, 12.314], [13.182, 11.71, 9.993], [12.448, 2.958, 12.741], [13.953, 4.705, 5.627], [3.58, 7.532, 0.762], [1.41, 10.982, 13.821], [4.916, 10.541, 13.6], [4.375, 8.891, 4.522], [7.861, 10.756, 10.731], [13.842, 4.254, 1.453], [3.352, 11.56, 2.323], [10.527, 2.675, 3.537], [5.114, 2.244, 8.585], [10.872, 12.775, 12.561], [14.414, 3.705, 13.83], [1.608, 2.075, 3.358], [2.166, 5.589, 3.271], [6.835, 14.515, 6.244], [9.752, 9.366, 14.055], [3.475, 14.145, 6.046], [0.134, 6.536, 8.808], [13.3, 0.946, 11.881], [9.207, 0.044, 6.435], [6.88, 0.016, 12.104], [9.984, 1.49, 10.432], [4.137, 9.99, 9.68], [8.478, 4.033, 12.541], [9.179, 10.069, 7.27], [14.46, 2.929, 9.44], [11.448, 6.311, 13.967], [9.421, 3.767, 10.421], [5.769, 12.482, 14.556], [7.422, 8.494, 11.166], [5.298, 5.571, 13.567], [1.609, 13.098, 2.379], [2.465, 13.317, 11.304], [2.397, 8.337, 12.322], [4.003, 5.363, 4.655], [3.508, 4.026, 13.626], [8.657, 12.076, 2.037], [2.318, 1.05, 10.97], [11.176, 12.871, 10.254], [13.737, 10.817, 14.52], [4.87, 1.616, 3.649], [10.85, 5.062, 3.448], [4.025, 8.082, 8.189], [7.615, 0.753, 1.6], [2.384, 1.411, 6.973], [9.652, 0.739, 0.494], [1.939, 13.265, 13.67], [6.256, 2.109, 5.565], [0.848, 8.281, 5.816]], "Si": [[11.734, 5.202, 5.553], [9.903, 12.793, 5.223], [10.78, 7.992, 12.542], [10.094, 7.502, 0.811], [13.964, 6.732, 6.664]]}}, "structure_relaxed_by_dft": {"cubic_cell_side_angstrom": 14.61, "positions_angstrom": {"Se": [[0.093, 1.223, 6.086], [11.133, 12.062, 2.099], [9.483, 7.734, 10.779], [2.996, 5.075, 6.871], [8.635, 11.271, 4.395], [1.996, 7.871, 2.752], [7.567, 11.157, 8.448], [2.698, 0.725, 1.7], [8.211, 6.525, 1.131], [12.943, 8.339, 11.768], [3.416, 12.525, 7.788], [14.068, 10.373, 2.181], [1.092, 12.457, 8.188], [14.086, 2.271, 2.518], [10.993, 2.601, 1.208], [8.622, 5.307, 6.578], [13.228, 4.877, 9.546], [7.542, 7.168, 3.327], [6.6, 5.424, 12.069], [6.2, 2.061, 0.362], [0.131, 12.039, 6.062], [11.428, 13.763, 3.748], [7.743, 12.731, 13.626], [11.808, 7.303, 6.422], [10.466, 3.801, 6.664], [4.744, 4.521, 8.279], [2.616, 4.669, 11.486], [1.966, 9.652, 10.201], [6.467, 9.201, 5.701], [6.193, 7.622, 7.483], [13.329, 8.171, 2.375], [11.005, 8.25, 2.892], [12.856, 9.455, 9.696], [4.508, 1.947, 10.803], [7.494, 5.111, 4.533], [5.206, 8.754, 0.51], [11.196, 11.618, 6.972], [7.822, 14.466, 10.302], [5.32, 3.357, 2.156], [13.511, 1.196, 8.123], [12.962, 13.888, 13.402], [3.457, 11.079, 4.806], [13.72, 9.959, 6.038], [1.084, 6.343, 12.139], [13.282, 11.686, 10.209], [12.395, 3.013, 12.733], [14.011, 4.73, 5.476], [3.088, 7.743, 0.644], [1.522, 11.071, 13.836], [4.855, 10.624, 13.737], [4.439, 8.959, 4.519], [7.805, 11.004, 10.801], [13.995, 4.295, 1.326], [3.359, 11.628, 2.419], [10.58, 2.757, 3.576], [5.072, 2.159, 8.519], [10.921, 12.839, 12.727], [14.427, 3.753, 13.718], [1.681, 2.101, 3.311], [2.315, 5.57, 3.31], [6.949, 14.536, 6.16], [9.954, 9.58, 14.11], [3.435, 14.18, 6.048], [0.13, 6.495, 8.758], [13.244, 0.995, 11.875], [9.255, 14.483, 6.657], [6.616, 14.401, 12.285], [9.691, 1.241, 10.716], [4.228, 9.97, 9.786], [8.631, 4.297, 12.574], [9.38, 10.109, 7.446], [14.502, 2.895, 9.405], [11.388, 6.39, 14.042], [9.153, 3.498, 10.444], [5.837, 12.402, 0.338], [7.428, 8.75, 11.336], [5.143, 5.462, 13.876], [1.707, 13.221, 2.229], [2.354, 13.404, 11.226], [2.168, 8.399, 12.235], [4.133, 5.379, 4.727], [3.424, 3.865, 13.544], [8.812, 12.067, 2.154], [2.296, 1.098, 10.968], [11.222, 12.764, 10.401], [13.865, 10.846, 14.466], [4.959, 1.675, 3.775], [10.882, 5.141, 3.354], [4.122, 8.021, 8.354], [7.694, 0.792, 1.666], [2.313, 1.425, 6.895], [9.728, 0.72, 0.571], [2.018, 13.348, 13.644], [6.433, 2.144, 5.591], [0.875, 8.293, 5.81]], "Si": [[11.787, 5.228, 5.446], [10.083, 12.791, 5.328], [10.832, 8.101, 12.591], [10.149, 7.71, 0.828], [14.024, 6.709, 6.603]]}}, "run_times": ["melt and quench on a learned NEP in LAMMPS, and an anneal on PET-MAD-S 1.6, 6 runs (100 atoms): 968 to 1,345 s each on 4 vCPUs (AMD EPYC, Intel Xeon).", "r²SCAN+rVV10 relaxation in VASP, 6 runs (100 atoms): 877 to 1,584 s each on 16 vCPUs (AMD EPYC).", "r²SCAN response to a field in VASP, 4 runs (100 atoms): 1,037 to 2,839 s each on 16 vCPUs (AMD EPYC, Intel Xeon).", "r²SCAN+rVV10 force constants in VASP, 4 runs (100 atoms): 476 to 818 s each on 16 vCPUs (AMD EPYC).", "r²SCAN+rVV10 elastic constants in VASP, 6 runs (100 atoms): 676 to 1,878 s each on 16 vCPUs (AMD EPYC, Intel Xeon).", "HSE06 levels in VASP, 4 runs (100 atoms): 166 to 210 s each on 16 vCPUs (AMD EPYC, Intel Xeon).", "r²SCAN optical spectrum in VASP, 4 runs (100 atoms): 440 to 597 s each on 16 vCPUs (AMD EPYC, Intel Xeon)."]}